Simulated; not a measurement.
{"formula": "Fe3O2F4", "space_group": "C2", "property": "Bader charges", "method": {"name": "r²SCAN+U (U = 2.5 eV on Fe), with Bader's analysis of the density", "program": "our DFT code", "known_error": "In our tests on over 100 crystals, our DFT code's and VASP's mean charges of an element differed by 0.01 e in the median, and by about 0.3 e at most, in perchlorates, where our DFT code's match a calculation with all the electrons."}, "notes": ["Sites are numbered by element in the order of the structure's list, and are given only where an element's atoms differ by 0.05 e or more.", "A Bader charge is not an oxidation state: in a salt it's usually smaller, and in an alloy it also counts how the atoms share the space.", "Our own script averages the atoms' charges, and gives any maximum of the density on a bond between two like atoms of a non-metal or metalloid to those atoms.", "The remaining notes are on the crystal's structure and ground state.", "In our tests on five chlorides and bromides, the gap in r²SCAN with a U was up to 1.5 eV too narrow. We have tested no fluoride, whose gap may be several eV too narrow.", "r²SCAN+U can choose the wrong magnetic order, or give one to a crystal that really has none."], "structure": {"cell": {"a": 9.219, "b": 6.452, "c": 7.547, "beta": 114.46}, "sites": [["Fe", "2a", 0, 0, 0], ["Fe", "2b", 0, 0.0087, 0.5], ["Fe", "4c", 0.1554, 0.5023, 0.1595], ["Fe", "4c", 0.168, 0.4661, 0.6676], ["O", "2a", 0, 0.2938, 0], ["O", "2a", 0, 0.7016, 0], ["O", "4c", 0.1706, 0.172, 0.6661], ["F", "4c", 0.0686, 0.487, 0.3612], ["F", "4c", 0.0893, 0.9858, 0.2956], ["F", "4c", 0.1655, 0.7796, 0.6622], ["F", "4c", 0.2271, 0.9913, 0.0222]], "relaxed_in": "r²SCAN+U (U = 2.5 eV on Fe)", "starting_structure": "a calculated one from the Materials Project"}, "values": {"mean_charges_e": {"Fe": 1.87, "O": -1.22, "F": -0.79}, "charges_of_unlike_sites_e": {"Fe1": 2.02, "Fe2": 2.0, "Fe3": 2.0, "Fe4": 1.59}, "mean_basin_volumes_Å3": {"Fe": 8.3, "O": 13.5, "F": 12.6}}, "ground_state": {"method": "r²SCAN+U", "program": "our DFT code", "energy_above_hull_meV_per_atom": 36, "magnetic_order": "ferrimagnetic"}, "run_times": {"this_property": ["Our DFT code, r²SCAN+U single point with Bader charges (18 atoms, 196 k-points, spin-polarised): 74 s on 16 vCPUs (Intel Xeon)."]}}